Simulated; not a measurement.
{"formula": "SrVO3", "space_group": "P-1", "property": "altermagnetism and spin splitting", "method": {"name": "r²SCAN+U (U = 1 eV on V)", "program": "dft", "known_error": "Its classing of a given order agreed with a second analysis for all 137 antiferromagnets in our tests, so it is as sure as the calculated order and structure."}, "notes": ["In the calculated order, spins are opposed in all of the V–V pairs at 2.76 Å and in none at 2.89 Å. The real crystal's pattern can be another.", "The remaining notes are on the crystal's structure and ground state.", "r²SCAN+U can choose the wrong magnetic order, or give one to a crystal that really has none.", "A U can give moments to a compound with one d electron that really has none, as it does the metal SrVO₃, and VO₂, whose ions really pair."], "caution": "The crystal's structure or ground state is in some doubt; see the notes after the results.", "values": {"is_altermagnet": false, "largest_spin_moment_within_a_sphere_μB": 0.68}, "structure": {"cell": {"a": 5.158, "b": 5.398, "c": 5.732, "alpha": 112.85, "beta": 99.1, "gamma": 91.74}, "sites": [["Sr", "2i", 0.2283, 0.331, 0.1823], ["V", "2i", 0.2568, 0.9654, 0.5841], ["O", "2i", 0.0071, 0.7716, 0.2935], ["O", "2i", 0.2575, 0.8563, 0.8266], ["O", "2i", 0.4653, 0.2469, 0.5717]], "relaxed_in": "r²SCAN+U (U = 1 eV on V)", "starting_structure": "a calculated one from the Alexandria database"}, "ground_state": {"method": "r²SCAN+U", "program": "dft", "energy_above_hull_meV_per_atom": 80, "magnetic_order": "antiferromagnetic"}, "notes_on_the_results": {"notes": ["It isn't an altermagnet, since a translation takes one spin's atoms to the other's, which makes the two spins' bands the same at every k-point. None of the orders that were searched is one.", "The remaining notes are on the crystal's structure and ground state.", "The crystal lies 80 meV per atom above another structure of this formula, one built by analogy with a form of CaVO₃, in space group Cmmm.", "Another structure of this formula, a measured one (COD 1512117) in space group Pm-3m, lies 68 meV per atom below the crystal.", "Against the structure on which the magnetic orders were first compared, the lowest one's relaxation strains the crystal by up to 1.4% and shifts atoms by up to 0.05 Å."]}}